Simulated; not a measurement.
{"formula": "ZnMn4N3", "space_group": "P6_3/mmc", "property": "relaxed structure and formation energy", "method": {"name": "r²SCAN", "program": "dft", "known_error": "On magnetic metals in our tests, it missed measured formation enthalpies by 0.08 eV per atom and volumes by 2% on average. Its competing phases and elements may have used any of our builds. Put on one zero, their energies agreed within 0.13 meV per atom in nine of ten, but about one magnetic run in fifty ended in another state."}, "notes": ["A learned potential took the relaxation's first steps, and DFT finished it. No distortion of lower symmetry was looked for, except any that an order of spins or orbitals brings, so the crystal may be unstable against one.", "The hull is built from a list of measured and predicted phases of these elements, in the same method. Most of those were relaxed by a learned potential and then loosely by DFT, which in a few left the potential's cell as it was.", "In our tests the cohesive energies of 22 transition metals missed by 0.4 eV per atom on average, and a compound carries its elements' errors in proportion.", "The states at the Fermi level are averaged over about 0.1 eV.", "A label such as Mn1 counts that element's sites, in the structure's order.", "The formation energy is relative to hcp Zn, antiferromagnetic δ-Mn (lower in r²SCAN than its usual form) and N₂ molecules.", "Our list of phases has no other structure of this formula, so none was compared.", "r²SCAN can give a metal moments that are too large, or that the real one lacks, and can choose the wrong order.", "r²SCAN's large moments on Mn made several metals' volumes over 5% too large in our tests."], "structure": {"cell": {"a": 2.929, "c": 22.832}, "sites": [["Zn", "2c", "1/3", "2/3", 0.25], ["Mn", "4e", 0, 0, 0.1566], ["Mn", "4f", "1/3", "2/3", 0.0531], ["N", "2a", 0, 0, 0], ["N", "4f", "1/3", "2/3", 0.6069]], "relaxed_in": "r²SCAN", "before_relaxation": {"source": "a calculated one from the Open Quantum Materials Database", "space_group": "P6_3/mmc", "cell": {"a": 2.846, "c": 22.192}, "sites": [["Zn", "2c", "1/3", "2/3", 0.25], ["Mn", "4e", 0, 0, 0.1547], ["Mn", "4f", "1/3", "2/3", 0.0548], ["N", "2a", 0, 0, 0], ["N", "4f", "1/3", "2/3", 0.6096]]}}, "values": {"formation_energy_eV_per_atom": -0.481, "energy_above_hull_meV_per_atom": 32, "cohesive_energy_eV_per_atom": 4.07, "band_gap_eV": 0.0, "states_at_fermi_level_per_eV_per_atom": 0.3, "unenhanced_sommerfeld_coefficient_mJ_per_K2_per_mol_of_atoms": 0.72, "density_g_per_cm3": 6.4, "volume_Å3_per_atom": 10.6, "magnetic_order": "antiferromagnetic", "kind_of_order_is_decided_in_this_method": true, "net_moment_μB_per_formula_unit": 0.0, "dimensions_of_bonding": 3, "is_polar": false, "nearest_neighbours_Å": {"Mn–N": 2.04, "Zn–Mn": 2.72}, "neighbours": {"Zn": "6 Mn at 2.72 Å and 6 Zn at 2.93 Å [anticuboctahedron]", "Mn1": "3 N at 2.04 Å, 3 Zn at 2.72 Å and 9 Mn (3 at 2.91 and 6 at 2.93 Å)", "Mn2": "6 N (3 at 2.08 and 3 at 2.09 Å) and 12 Mn (3 at 2.91, 6 at 2.93 and 3 at 2.96 Å) [MnN₆ octahedron]", "N1": "6 Mn at 2.08 Å", "N2": "6 Mn (3 at 2.04 and 3 at 2.09 Å)"}, "lowest_mixture_of_other_formulas": [{"formula": "Mn3N2", "space_group": "I4/mmm", "share_of_atoms": 0.625, "formation_energy_eV_per_atom": -0.585, "structure_is_from": "the Materials Project"}, {"formula": "MnN", "space_group": "Fm-3m", "share_of_atoms": 0.25, "formation_energy_eV_per_atom": -0.587, "structure_is_from": "the Materials Project"}, {"formula": "Zn", "share_of_atoms": 0.125}], "energy_above_that_mixture_meV_per_atom": 32}, "notes_on_the_results": {"notes": ["Through its 3 N, Mn1 shares edges with 3 Mn, and corners with 9 Mn (Mn–N–Mn 92 to 178°). Through its 6 N, Mn2 shares edges with 12 Mn, and corners with 6 Mn (Mn–N–Mn 178 to 180°). That count leaves out Zn.", "In its magnetic order, a distortion strains the crystal by up to 0.8% and shifts atoms by up to 0.07 Å, which is averaged out in the structure that is given. Before that averaging, Mn1 has 3 N (1 at 1.99 and 2 at 2.06 Å); Mn2 has 6 N (2 at 2.06, 2 at 2.09 and 2 at 2.10 Å)."]}, "run_times": {"relaxation_and_ground_state": ["The learned potential PET-OMat, first guess at the structure, which DFT may not use (16 atoms): 8 s on 4 vCPUs (Intel Xeon).", "r²SCAN single point, 11 runs (16 atoms, spin-polarised): from 12 s (64 k-points) to 81 s (338 k-points, light settings) on 4 vCPUs (Intel Xeon), summing to 7.5 min.", "r²SCAN single point, 41 runs (spin-polarised): from 5 s (16 atoms, 338 k-points, light settings) to 52 s (32 atoms, 196 k-points, light settings) on 16 vCPUs, summing to 10 min.", "r²SCAN relaxation, 3 runs (spin-polarised): from 21 s (16 atoms, 338 k-points, 10 steps) to 33 s (32 atoms, 120 k-points, 10 steps) on 16 vCPUs (AMD EPYC), summing to 83 s.", "r²SCAN single point with band energies (32 atoms, 280 k-points, bands at 144 k-points, spin-polarised): 49 s on 16 vCPUs (AMD EPYC).", "Together these used 3.8 vCPU-hours."]}}